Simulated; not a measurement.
{"formula": "Ga4AsP3", "space_group": "P-43m", "property": "core-level binding energy in X-ray photoemission", "of": {"line": "As 3d5/2"}, "method": {"name": "HSE06 without the valence electrons' spin–orbit coupling, with a core electron taken out of one atom in a supercell of 32 atoms, and the valence electrons relaxed (ΔSCF)", "program": "dft", "known_error": "In our tests without moments, this calculation in HSE06 put 15 measured lines of elements past Ti too low by 0.4 to 2.8 eV, so only differences between one element's crystals should be set against measurements."}, "notes": ["The hole leaves the supercell charged. The DFT code adds 0.24 eV for its periodic images, with the electrons' permittivity of 9.8 that it gives in r²SCAN.", "Counted from the valence band's top, an energy tells as much of that top as of the atom's charge, and a spectrum that is counted from the Fermi level would lie higher.", "The energies are the calculation's own, with no measured line to set their scale. In the supercell, the DFT code's search for a lower state of the electrons was off. Satellites, vibrations and surfaces are left out.", "The remaining notes are on the crystal's structure and ground state.", "The gap in r²SCAN is typically 20 to 30% too narrow, by our tests."], "values": {"binding_energy_from_the_valence_band_top_eV": 39.85, "counted_from": "the valence band's top"}, "structure": {"cell": {"a": 5.505}, "sites": [["Ga", "4e", 0.2542, 0.2542, 0.2542], ["As", "1a", 0, 0, 0], ["P", "3c", 0, 0.5, 0.5]], "relaxed_in": "r²SCAN", "starting_structure": "an ordered model of a disordered alloy, made by putting other elements into a structure from the Materials Project or the Crystallography Open Database and relaxing it with the learned potential PET-OMat"}, "ground_state": {"method": "r²SCAN", "program": "dft", "energy_above_hull_meV_per_atom": 6, "magnetic_order": "none"}, "notes_on_the_results": {"notes": ["The same calculation in plain r²SCAN gives 40.99 eV. Part of that difference is the core's own, and alike in all of the element's crystals."]}, "run_times": {"this_property": ["HSE06 single point (8 atoms, 108 k-points): 14 s on 16 vCPUs (AMD EPYC).", "r²SCAN DFPT permittivity and Born charges with their ground state (8 atoms, 108 k-points, 500-point k-mesh for the density and further k-points of its own for the field's response): 48 s on 4 vCPUs (AMD EPYC).", "pydefect, image-charge correction: 3 s on 4 vCPUs (AMD EPYC).", "HSE06 ΔSCF core-level binding energy from a ground state and a spin-polarised core-hole run (32 atoms, 3×3×3 k-mesh): 6.9 min on 16 vCPUs (AMD EPYC).", "r²SCAN single point (8 atoms, 108 k-points): 7 s on 4 vCPUs (AMD EPYC).", "r²SCAN ΔSCF core-level binding energy from a ground state and a spin-polarised core-hole run (32 atoms, 3×3×3 k-mesh): 33 s on 16 vCPUs (AMD EPYC).", "Together these used 2.1 vCPU-hours."]}}